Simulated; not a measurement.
{"formula": "Fr2NaTmCl6", "space_group": "Fm-3m", "property": "refractive index and optical absorption", "method": {"name": "r²SCAN+rVV10 by independent particles, moved to HSE06's gap, without excitons, local fields, phonons or spin–orbit coupling", "program": "our DFT code", "known_error": "We have no test with 4f electrons held in the core, and in our tests on 54 other crystals with direct gaps over 1.2 eV, it missed the refractive index measured below the gap by 3% on average."}, "notes": ["The 4f electrons of Tm are held in the core, so every transition from or to them is missing, and the real crystal can absorb light below these onsets.", "The onsets rest on HSE06's gap, which is too narrow in such halides, and leave out excitons, which lower a real edge and so take back part of that error. In our tests on five, that gap lay from 1.5 eV under the measured edge of absorption to 0.3 above it.", "The remaining notes are on the crystal's structure and ground state.", "Nearly all the compounds of Fr from which the hull is built are copies of like elements' compounds, so a missing competing phase is likelier than usual.", "Tm is calculated as trivalent, with its 4f electrons held in the core, so their moment and levels are left out. Its PAW file is pslibrary's, regenerated with an added f projector that was set by agreement with VASP.", "Tm's empty 4f level may really lie below the conduction band, and narrow the gap.", "The gap in r²SCAN+rVV10 is usually too narrow, unless a real 4f level lies inside it.", "The ground state's values with spin–orbit coupling are our DFT code's without it, plus the changes that VASP finds in r²SCAN, since our DFT code can't add it with our PAW files that hold 4f electrons in the core."], "caution": "Some of these results are doubtful; see the notes after them.", "values": {"refractive_index_at_long_wavelengths": 1.71, "electronic_permittivity": 2.91, "refractive_index_at_589_nm": 1.73, "abbe_number": 47, "onset_of_direct_absorption_at_1_per_μm_eV": 6.88, "onset_above_band_gap_eV": 0.14, "onset_of_direct_absorption_at_10_per_μm_eV": 7.04, "direct_absorption_at_589_nm_per_μm": 0, "efficiency_of_an_ideal_solar_cell_0.5_μm_thick_by_direct_absorption_percent": 0.0}, "structure": {"cell": {"a": 10.636}, "sites": [["Fr", "8c", 0.25, 0.25, 0.25], ["Na", "4a", 0, 0, 0], ["Tm", "4b", 0.5, 0.5, 0.5], ["Cl", "24e", 0.2572, 0, 0]], "relaxed_in": "r²SCAN+rVV10", "starting_structure": "a guess, made by putting other elements into another crystal's structure, with its cell estimated from like compounds, by learned potentials and a fit to DFT's volumes"}, "ground_state": {"method": "r²SCAN+rVV10", "program": "our DFT code", "energy_above_hull_meV_per_atom": 0, "magnetic_order_without_4f_moments": "none"}, "notes_on_the_results": {"notes": ["Every transition is moved up by 0.83 eV, which makes the least direct gap 6.74 eV, as in HSE06. That is also its band gap.", "The transition across r²SCAN+rVV10's least direct gap, at Γ, is forbidden or nearly so: its Kane energy 2|p|²/m is under 0.01 eV. The first transition at that point whose mean Kane energy is 1 eV or more lies 0.16 eV higher.", "Up to 14 eV, the mean ε₂, smoothed by 0.1 eV, has peaks of 4.5 at 7.5 eV and 4.4 at 10.5 eV.", "Spin–orbit coupling, which is left out, narrows the least direct gap by an estimated 0.10 eV, and may move the onsets by as much."]}, "run_times": {"this_property": ["Our DFT code, HSE06 single point with band energies (10 atoms, 16 k-points, bands at 2 k-points): 43 s on 16 vCPUs (AMD EPYC).", "Our DFT code, r²SCAN+rVV10 single point with independent-particle optics, 2 runs (10 atoms, 4×4×4 k-mesh): 35 s (1 k-point for the optics, 38 empty bands) and 3.3 min (63 empty bands, k·p interpolation between the k-points) on 4 vCPUs (Intel Xeon).", "Together these used 27 vCPU-minutes."]}}